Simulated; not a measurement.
{"formula": "YVO4", "space_group": "Cmcm", "property": "surface energy and band edges", "of": {"face": "(0 1 0)", "terminations": ["2 O, with V at 0.95 Å, 2 O at 1.90 Å and 2 Y at 2.11 Å beneath it as cut", "2 O, with V at 0.94 Å, 2 O at 1.90 Å and 2 Y at 2.11 Å beneath it as cut"]}, "method": {"name": "r²SCAN on a slab", "program": "dft"}, "notes": ["The cut parts a slightly buckled plane of atoms, and a face that ends in the whole plane can have very different values.", "The cut breaks 9.7 Y–O (2.25 Å) bonds per nm², for the two new faces together.", "The slab's two sides differ, so its energy and stress are their means, and any pair of numbers is in the order of the terminations.", "The slab is bare and stoichiometric. A learned potential (PET-OMat) chose its cut and starting positions, from which r²SCAN relaxed it.", "The remaining notes are on the crystal's structure and ground state.", "In our tests on thirteen oxides of pentavalent V, the gap in r²SCAN was from 13% narrower than the measured one to 30% wider, and more often wider."], "caution": "Some of these results are doubtful; see the notes after them.", "values": {"mean_surface_energy_J_per_m2": null, "ionisation_energy_eV": null, "electron_affinity_eV": null}, "structure": {"cell": {"a": 5.781, "b": 8.639, "c": 7.165}, "sites": [["Y", "4a", 0, 0, 0], ["V", "4c", 0, 0.3648, 0.25], ["O", "8f", 0, 0.2555, 0.0582], ["O", "8g", 0.2452, 0.9757, 0.25]], "relaxed_in": "r²SCAN", "starting_structure": "a calculated one from the Open Quantum Materials Database", "slab": {"atoms": 36, "thickness_A": 13.0, "surface_cell": {"a": 5.78, "b": 7.17, "gamma": 90.0}}}, "ground_state": {"method": "r²SCAN", "program": "dft", "energy_above_hull_meV_per_atom": 97, "magnetic_order": "none"}, "notes_on_the_results": {"notes": ["More than 3.5 Å below the face, neighbouring atoms move 0.8 Å against each other as the slab relaxes, so it may no longer be a piece of this crystal. So its figures are unreliable, and none is given as a value.", "The remaining notes are on the crystal's structure and ground state.", "The crystal lies 97 meV per atom above another structure of this formula, a measured one (COD 9009764) in space group I4_1/amd."], "on_the_method": {"known_error": "None applies, since it gives no value."}}, "run_times": {"this_property": ["The learned potential PET-OMat, first guess at the structure, which DFT may not use (12 atoms): 8 s on 4 vCPUs (Intel Xeon).", "The learned potential PET-OMat, screening and relaxations of candidate slabs, 3 runs (at most 128 atoms): from 1.8 min (1 face) to 10 min (13 faces) on 16 vCPUs (AMD EPYC), summing to 15 min.", "r²SCAN relaxation in a fixed cell, 7 runs (cell with vacuum): from 14 s (36 atoms, 9 k-points, 5 steps) to 36 s (72 atoms, 8 k-points, 6 steps) on 16 vCPUs (AMD EPYC), summing to 2.9 min.", "r²SCAN single point, 8 runs (cell with vacuum): from 7 s (48 atoms, 6 k-points) to 56 s (72 atoms, 8 k-points) on 16 vCPUs, summing to 2.5 min.", "r²SCAN single point, 5 runs: from 9 s (12 atoms, 72 k-points) to 48 s (36 atoms, 6 k-points, cell with vacuum) on 4 vCPUs (Intel Xeon), summing to 2.0 min.", "r²SCAN single point with band energies, 3 runs (cell with vacuum): from 37 s (72 atoms, 8 k-points, bands at 22 k-points) to 50 s (60 atoms, 12 k-points, bands at 29 k-points) on 16 vCPUs (AMD EPYC), summing to 2.2 min.", "r²SCAN single point with band energies, 2 runs (12 atoms, bands at 1 k-point): 7 s (32 k-points) and 7 s (48 k-points) on 4 vCPUs (Intel Xeon).", "HSE06 single point with band energies (12 atoms, 32 k-points, bands at 1 k-point): 12 s on 16 vCPUs (AMD EPYC).", "HSE06 single point, 3 runs (cell with vacuum): from 37 s (36 atoms, 6 k-points) to 64 s (48 atoms, 6 k-points) on 16 vCPUs (AMD EPYC), summing to 2.3 min.", "Together these used 7.0 vCPU-hours.", "These runs were for 4 cuts of its faces together."]}}